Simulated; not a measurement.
{"formula": "Ca2TiMoO6", "space_group": "P2_1/c", "property": "band gap", "method": {"name": "HSE06, without phonons or spin–orbit coupling", "program": "dft", "known_error": "In our one test on a magnet of a 4d or 5d metal HSE06's gap was about 2 eV wider than the measured one, and in 44 magnetic insulators of 3d metals it missed by 0.7 eV on average."}, "notes": ["Whether the gap is direct is judged in the zone of the magnetic cell, which is twice as large as the crystal's primitive cell and folds its bands.", "An atomic sphere holds only a third to three quarters of a 4d or 5d ion's spin.", "The remaining notes are on the crystal's structure and ground state.", "The gap in r²SCAN+U may be too narrow, but a U on Mo or W can also open a gap in a crystal that is really a metal.", "r²SCAN+U can choose the wrong magnetic order, or give one to a crystal that really has none."], "caution": "Some of these results are doubtful; see the notes after them.", "values": {"band_gap_eV": 1.15, "gap_type": "indirect", "least_direct_gap_eV": 1.31, "sizes_of_the_largest_moments_within_atomic_spheres_μB": {"Mo": 1.03}}, "structure": {"cell": {"a": 5.43, "b": 5.557, "c": 9.441, "beta": 125.55}, "sites": [["Ca", "4e", 0.2624, 0.048, 0.7489], ["Ti", "2a", 0, 0, 0], ["Mo", "2d", 0.5, 0, 0.5], ["O", "4e", 0.1597, 0.0254, 0.2476], ["O", "4e", 0.2448, 0.7167, 0.0489], ["O", "4e", 0.3388, 0.2065, 0.0454]], "relaxed_in": "r²SCAN+U (U = 1.4 eV on Ti and 2.7 eV on Mo)", "starting_structure": "a guess, made by putting other elements into a known structure and scaling its cell"}, "ground_state": {"method": "r²SCAN+U", "program": "dft", "energy_above_hull_meV_per_atom": 4, "band_gap_eV": 1.12, "magnetic_order": "antiferromagnetic"}, "notes_on_the_results": {"notes": ["HSE06 can hold up moments and open a false gap in a compound of a 4d or 5d metal that is really a metal, as many ruthenates and molybdates are."]}, "run_times": {"this_property": ["HSE06 single point, 2 runs (40 atoms, 16 k-points, spin-polarised): 69 to 76 s each on 32 vCPUs (AMD EPYC).", "PBEsol+U single point, 2 runs (40 atoms, 8 k-points, spin-polarised): 19 to 22 s each on 4 vCPUs (AMD EPYC).", "PBEsol+U search for the lowest filling of the orbitals (40 atoms, 8 k-points, spin-polarised, light settings): 3.4 min on 4 vCPUs (AMD EPYC).", "Together these used 93 vCPU-minutes."]}}